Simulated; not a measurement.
{"formula": "ScTaSi2O8", "space_group": "I-4m2", "property": "refractive index and optical absorption", "method": {"name": "r²SCAN by independent particles, moved to HSE06's gap, without excitons, local fields, phonons or spin–orbit coupling", "program": "dft", "known_error": "In our tests on 54 crystals with direct gaps over 1.2 eV, it missed the refractive index measured below the gap by 3% on average, while Abbe numbers were about a quarter too high, and absorption near the edge was often only half the measured."}, "notes": ["The onsets share the error of HSE06's gap. In our tests on 35 oxides of early transition metals to which it gave over 4 eV, HSE06's gap was always wider than the measured one, mostly an edge of absorption, by 1.0 eV on average.", "The remaining notes are on the crystal's structure and ground state.", "In a wide-gap oxide of Ti, V, Nb, Ta, Mo or W, the gap in r²SCAN is typically 0 to 15% below the measured edge of absorption, by our tests."], "values": {"refractive_index_at_long_wavelengths": 1.93, "electronic_permittivity": 3.73, "refractive_index_at_589_nm": 1.96, "refractive_index_at_589_nm_by_polarisation": {"across c": 1.94, "along c": 2.0}, "birefringence_at_long_wavelengths": 0.061, "birefringence_at_589_nm": 0.062, "abbe_number": 44, "onset_of_direct_absorption_at_1_per_μm_eV": 5.67, "onset_above_band_gap_eV": 0.32, "onset_of_direct_absorption_at_10_per_μm_eV": 5.9, "direct_absorption_at_589_nm_per_μm": 0, "efficiency_of_an_ideal_solar_cell_0.5_μm_thick_by_direct_absorption_percent": 0.0}, "structure": {"cell": {"a": 6.485, "c": 5.909}, "sites": [["Sc", "2a", 0, 0, 0], ["Ta", "2c", 0, 0.5, 0.25], ["Si", "2b", 0, 0, 0.5], ["Si", "2d", 0, 0.5, 0.75], ["O", "8i", 0.1928, 0, 0.6751], ["O", "8i", 0.3187, 0, 0.0613]], "relaxed_in": "r²SCAN", "starting_structure": "a calculated one from the Alexandria database"}, "ground_state": {"method": "r²SCAN", "program": "dft", "energy_above_hull_meV_per_atom": 35, "magnetic_order": "none"}, "notes_on_the_results": {"notes": ["Every transition is moved up by 1.25 eV, which makes the least direct gap 5.65 eV, as in HSE06. The band gap in HSE06 is 5.35 eV, and without phonons nothing is absorbed between the two.", "The transition across r²SCAN's least direct gap, at Γ, is weak: its Kane energy 2|p|²/m is 0.05 eV, as a mean over polarisations (0.00 across c and 0.15 along c). The first transition at that point whose mean Kane energy is 1 eV or more lies 1.83 eV higher.", "The polarisations' onsets lie close together: their spread, from where one reaches 1 per μm to where all do, is 0.03 eV.", "Up to 13 eV, the mean ε₂, smoothed by 0.1 eV, has peaks of 2.7 at 6.3 eV, 4.1 at 7.8 eV and 5.6 at 9.0 eV."]}, "run_times": {"this_property": ["HSE06 single point with band energies (12 atoms, 45 k-points, bands at 5 k-points): 11 s on 16 vCPUs (AMD EPYC).", "r²SCAN single point with independent-particle optics (12 atoms, 5×5×5 k-mesh, 81 bands, k·p interpolation between the k-points): 34 s on 4 vCPUs (AMD EPYC).", "r²SCAN single point with independent-particle optics (12 atoms, 5×5×5 k-mesh, 1 k-point for the optics, 30 empty bands): 13 s on 4 vCPUs (AMD EPYC).", "Together these used 6.1 vCPU-minutes."]}}